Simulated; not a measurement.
{"formula": "Tm2O2(CN2)", "space_group": "P-3m1", "property": "Seebeck coefficient against doping and temperature", "of": {"carriers": "electrons"}, "method": {"name": "Boltzmann equation at a constant relaxation time, on r²SCAN's bands with spin–orbit coupling", "program": "VASP 6.6.1 and BoltzTraP2 26.3.1", "known_error": "In our only tests with gaps over 1 eV in r²SCAN, on three oxides and TiCoSb, whose gaps reach 2.2 eV, it fell short of all 14 measured coefficients, typically by a third. Our checks add no k-points between the lines that a note describes, so a value can occasionally be off by several times what they show, above all where many bands cross near an edge, as in a supercell."}, "notes": ["The bands are VASP's, with its own PAW files, since our DFT code can't give spin–orbit coupling with the PAW files that we made to hold 4f in the core. So their gap without the coupling can differ from the ground state's.", "Each mass is that of one parabolic band with as many electrons and the same conductivity or Seebeck coefficient.", "The values without an axis are for grains of all orientations side by side.", "While one sign of carrier conducts, the coefficient depends on how the relaxation time changes with energy, and not on its length. The second set of values has scattering in proportion to the density of states, which in doped crystals missed measurements by more, nearly always falling short, and sometimes had the wrong sign.", "Doping only moves the Fermi level in the static crystal's bands, which is crude at 10²¹ per cm³. Phonon drag and polarons are left out, and whether the crystal can be so doped or so heated isn't calculated.", "The remaining notes are on the crystal's structure and ground state.", "Tm is calculated as trivalent, with its 4f electrons held in the core, so their moment and levels are left out. Its PAW file is pslibrary's, regenerated with an added f projector that was set by agreement with VASP.", "Tm's empty 4f level may really lie below the conduction band, and narrow the gap.", "The gap in r²SCAN is usually too narrow, unless a real 4f level lies inside it."], "values": {"net_doping_per_cm3": [1e+18, 1e+19, 1e+20, 1e+21], "seebeck_coefficient_microvolt_per_K": {"300 K": [-449, -255, -96, -31], "600 K": [-545, -348, -167, -66], "900 K": [-607, -410, -223, -99]}, "seebeck_coefficient_with_scattering_by_density_of_states_microvolt_per_K": {"300 K": [-399, -208, -58, 28], "600 K": [-486, -290, -113, 10], "900 K": [-539, -342, -155, -9]}, "seebeck_coefficient_by_axis_microvolt_per_K": {"a": {"300 K": [-451, -257, -99, -32], "600 K": [-550, -354, -173, -68], "900 K": [-614, -417, -230, -102]}, "c": {"300 K": [-440, -246, -81, -21], "600 K": [-518, -321, -134, -36], "900 K": [-565, -368, -176, -61]}}, "conductivity_over_relaxation_time_1e18_per_ohm_m_s": {"300 K": [0.041, 0.4, 3.8, 28], "600 K": [0.038, 0.38, 3.6, 27], "900 K": [0.035, 0.35, 3.3, 25]}, "conductivity_over_relaxation_time_by_axis_1e18_per_ohm_m_s": {"a": {"300 K": [0.049, 0.49, 4.8, 39], "600 K": [0.047, 0.47, 4.6, 37], "900 K": [0.045, 0.45, 4.3, 35]}, "c": {"300 K": [0.024, 0.23, 2.0, 5.4], "600 K": [0.019, 0.19, 1.6, 5.5], "900 K": [0.015, 0.15, 1.3, 5.4]}}, "fermi_level_above_the_conduction_band_bottom_eV": {"300 K": [-0.07, 0.0, 0.1, 0.4], "600 K": [-0.2, -0.07, 0.08, 0.38], "900 K": [-0.35, -0.17, 0.03, 0.34]}, "conductivity_mass_in_electron_masses": {"300 K": [0.69, 0.7, 0.74, 1.0], "600 K": [0.74, 0.74, 0.78, 1.1], "900 K": [0.81, 0.81, 0.85, 1.1]}, "seebeck_mass_in_electron_masses": {"300 K": [0.71, 0.71, 0.74, 1.0], "600 K": [0.74, 0.75, 0.77, 1.1], "900 K": [0.81, 0.81, 0.84, 1.2]}, "highest_power_factor_over_relaxation_time_1e10_W_per_m_K2_s": {"300 K": 3.6, "600 K": 12, "900 K": 24}, "doping_at_that_power_factor_per_cm3": {"300 K": 5e+19, "600 K": 1e+21, "900 K": 1e+21}, "seebeck_coefficient_at_that_power_factor_microvolt_per_K": {"300 K": -131, "600 K": -66, "900 K": -99}, "with_a_coefficient_of_at_least_100_microvolt_per_K": {"highest_power_factor_over_relaxation_time_1e10_W_per_m_K2_s": {"600 K": 11, "900 K": 24}, "doping_at_that_power_factor_per_cm3": {"600 K": 2e+20, "900 K": 9e+20}, "seebeck_coefficient_at_that_power_factor_microvolt_per_K": {"600 K": -124, "900 K": -101}}, "gap_of_these_bands_eV": 4.42}, "structure": {"cell": {"a": 3.628, "c": 8.085}, "sites": [["Tm", "2d", "1/3", "2/3", 0.3242], ["C", "1a", 0, 0, 0], ["O", "2d", "1/3", "2/3", 0.6024], ["N", "2c", 0, 0, 0.1517]], "relaxed_in": "r²SCAN", "starting_structure": "a calculated one from the Materials Project"}, "ground_state": {"method": "r²SCAN", "program": "our DFT code", "energy_above_hull_meV_per_atom": 0, "magnetic_order_without_4f_moments": "none"}, "notes_on_the_results": {"notes": ["The bands have a gap of 4.42 eV, against a gap of 4.45 eV without spin–orbit coupling. The 4f electrons of Tm are held in the core. That leaves out their moments, which would scatter the carriers, and their levels, which may lie in the gap and trap them.", "Within 0.3 eV of their bottom, the conduction bands have minima at Γ (one valley).", "The sums count the calculated bands' states within 1.2 eV of the band edges, with BoltzTraP2's limit on the Fermi function's argument (fd._FD_XMAX) set to 60. For the second set, our script finds the mean squared velocity at each energy in bins of 0.005 meV, on up to eight randomly shifted k-meshes.", "BoltzTraP2 interpolated the bands from 477 k-points that symmetry leaves distinct, and misses further points near the edges by about 1 meV. The crystal's lattice planes lie up to 8.1 Å apart, so each k-point near a band edge was put on a line of 20 across the zone, at right angles to those planes. As a check, the sums were repeated with lines of half as many, and with a Fourier series that is smoother from one line to the next, each time with other random shifts. That changes the given tables of Seebeck coefficients and conductivities by 1% or less, with a coefficient's size taken as at least 86 μV/K and at most 500.", "The highest power factor is sought among the dopings of 10¹⁷ to 10²¹ per cm³ that give the coefficient the carriers' own sign, and leave the Fermi level within 0.5 eV of the gap. At 600 and 900 K it is still rising at one of those limits. At 600 and 900 K its coefficient is under 100 μV/K in size, so the carriers' own conduction of heat would leave a poor thermoelectric.", "The remaining notes are on the crystal's structure and ground state.", "An estimate puts this formula's other structure higher. It rests on a stored DFT result in VASP's r²SCAN, shifted by a fit to the scale of our DFT code's r²SCAN. Only the shift depends on a structure that a learned potential relaxed."]}, "run_times": {"this_property": ["VASP, r²SCAN single point, 2 runs (7 atoms): 38 s (75 k-points, light settings) and 70 s (243 k-points) on 4 vCPUs (AMD EPYC).", "VASP, r²SCAN single point with band energies (7 atoms, 144 k-points, bands at 94 k-points): 97 s on 4 vCPUs (AMD EPYC).", "VASP, r²SCAN+SOC single point with band energies, 4 runs (7 atoms, 144 k-points): from 3.5 min (bands at 58 k-points) to 8.6 min (bands at 173 k-points) on 16 vCPUs (AMD EPYC), summing to 24 min.", "BoltzTraP2, band interpolation and Boltzmann transport, 3 runs (7 atoms, 5 bands): from 10 s (242 irreducible k-points) to 17 s (477 irreducible k-points) on 4 vCPUs (AMD EPYC), summing to 41 s.", "BoltzTraP2, band interpolation and search for valleys (7 atoms, 5 bands, 138 irreducible k-points): 2 s on 4 vCPUs (AMD EPYC).", "Together these used 6.6 vCPU-hours."]}}